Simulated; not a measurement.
{"formula": "Dy", "space_group": "P6_3/mmc", "property": "the elastic constants, and the bulk, shear and Young's moduli", "method": {"name": "small strains, starting from the crystal as relaxed in vdW-DF-cx", "program": "VASP 6.6.1", "run_in": "vdW-DF-cx", "as_run": ["VASP strained the relaxed crystal, in vdW-DF-cx."], "in_general": "The cell is strained slightly along each independent direction, its atoms are relaxed, and the elastic constants are read from the stresses, in the ground state's own method and magnetic order. The moduli are Hill's means for a dense polycrystal at 0 K. They say how a perfect crystal gives at first, and nothing of when it yields or breaks. Our DFT code, VASP or ABINIT gives the forces and stresses, and our own scripts fit the constants to them. Outside our DFT code they also relax the atoms, and they correct VASP's stress for its cutoff.", "caveats": ["Our PAW files hold the 4f electrons of Dy in the core, as those of a trivalent ion, so its 4f moments and levels are left out unless a method treats that shell by name."]}, "notes": ["VASP strained the relaxed crystal, in vdW-DF-cx."], "structure": {"cell": {"a": 3.543, "c": 5.529}, "sites": [["Dy", "2c", "1/3", "2/3", 0.25]], "relaxed_in": "vdW-DF-cx", "starting_structure": "a measured one from the Crystallography Open Database"}, "values": {"bulk_modulus_in_GPa": 43, "shear_modulus_in_GPa": 26, "Young's_modulus_in_GPa": 65}, "notes_on_the_results": {"notes": ["Elastic constants in GPa (atoms relaxed under strains of about 2%, x along a and y in the plane of a and b): C₁₁ = 74.6, C₁₂ = 22.0, C₁₃ = 26.1, C₃₃ = 90.5, C₄₄ = 24.6.", "A polycrystal, by Hill's mean: bulk modulus 42.9 GPa, shear modulus 26.1 GPa, Young's modulus 65.0 GPa, Poisson's ratio 0.25."]}, "run_times": {"this_calculation": ["The learned potential PET-OMat, finite-difference Hessian to precondition DFT's relaxation, 4 runs (2 atoms): 1 to 10 s each on 4 vCPUs (AMD EPYC), summing to 22 s.", "VASP, vdW-DF-cx relaxation in a fixed cell for the elastic constants, 4 runs (2 atoms, 7,935 k-points): from 60 s (1 step) to 5.3 min (3 steps) on 16 vCPUs, summing to 12 min.", "Together these used 3.4 vCPU-hours."]}}